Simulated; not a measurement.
{"formula": "Ta8CN7", "space_group": "Fm-3m", "property": "electric field gradients and quadrupole couplings", "method": {"name": "r²SCAN", "program": "dft", "known_error": "In our tests on 74 crystals, 83 quadrupole couplings of various elements lay typically 10% from the measured ones, and within 25% four times in five, though small ones can be far off."}, "notes": ["The gradients are for atoms at rest. Vzz is the tensor's principal value of largest size. A coupling is the size of eQVzz/h, for the isotope's tabulated quadrupole moment Q (Stone, IAEA, INDC(NDS)-0833, 2021). A site's number counts its element's sites in the structure's order.", "Spin–orbit coupling is left out, which can move the gradients at and beside Ta. In our tests it moved some heavy elements' by next to nothing, and Bi's in Bi₂Se₃ by over half."], "caution": "Some of these results are doubtful; see the notes after them.", "structure": {"cell": {"a": 8.817}, "sites": [["Ta", "8c", 0.25, 0.25, 0.25], ["Ta", "24e", 0.2426, 0, 0], ["C", "4a", 0, 0, 0], ["N", "4b", 0.5, 0.5, 0.5], ["N", "24d", 0, 0.25, 0.25]], "relaxed_in": "r²SCAN", "starting_structure": "an ordered model of a disordered alloy, made by putting other elements into a structure from the Materials Project or the Crystallography Open Database and relaxing it with the learned potential PET-OMat"}, "values": {"sites": {"Ta1": {"Vzz_1e21_V_per_m2": 0.0}, "Ta2": {"Vzz_1e21_V_per_m2": -10.5, "asymmetry": 0.0, "isotope": "181Ta", "quadrupole_coupling_size_MHz": 802, "highest_NQR_line_MHz": 172}, "C": {"Vzz_1e21_V_per_m2": 0.0}, "N1": {"Vzz_1e21_V_per_m2": 0.0}, "N2": {"Vzz_1e21_V_per_m2": -0.29, "asymmetry": 0.8, "Vzz_axis": "along ⟨110⟩", "isotope": "14N", "quadrupole_coupling_size_MHz": 0.142, "highest_NQR_line_MHz": 0.135}}}, "ground_state": {"method": "r²SCAN", "program": "dft", "energy_above_hull_meV_per_atom": 325, "magnetic_order": "none"}, "notes_on_the_results": {"notes": ["At N2, a coarser mesh of k-points changes the gradient by 13%.", "By Löwdin's projections, N2's p orbital along the axis of Vzz holds 1.42 electrons, and the two across it 1.42 each on average. These counts move charge from anions to cations, so they compare only between sites with like neighbours, and to about 0.03 electron. In our tests an imbalance of under 0.2 electron followed the gradient poorly.", "At Ta2, a coarser mesh of k-points may change the gradient by up to a quarter, or by 0.04 × 10²¹ V/m² where it is small."]}, "run_times": {"this_property": ["r²SCAN single point with electric field gradients, 2 runs (16 atoms): 11 s (8×8×8 k-mesh) and 16 s (10×10×10 k-mesh) on 4 vCPUs (Intel Xeon).", "r²SCAN single point (16 atoms, 11×11×11 k-mesh): 31 s on 4 vCPUs (Intel Xeon).", "Together these used 3.9 vCPU-minutes."]}}